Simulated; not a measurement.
{"formula": "TaNbTe4", "space_group": "P1", "property": "orbital make-up of the electronic states", "method": {"name": "r²SCAN+rVV10, with Löwdin's projections of the states", "program": "our DFT code", "known_error": "In our tests on 61 crystals, our DFT code and VASP agreed within 0.05 eV on a centre and 1 point on a share nine times in ten, but another choice of orbitals often changes a share by 10 to 60% of itself, and typically moves a centre by 0.1 eV, or by 0.3 for an early metal's d and 0.7 for a metal's p."}, "notes": ["Our DFT code projects the states on free atoms' orbitals, made orthogonal by Löwdin's method, and our own script averages over energy, so counts and shares are approximate.", "A shell's centre is the mean energy of the middle 80% of its filled states, over all its element's atoms, and its marks are the means around their 10% and 90% points. Its count includes its share of the bonds, so a formally empty shell has one too.", "Energies are from the Fermi level, and states are counted down to −17 eV. A shell may have gaps between its marks, so its centre is a mean and needn't be a level. Weight in a distant band can pull a mark far out, and the centre too.", "Densities of states are of both spins, and are converged to about 5%, except beside narrow peaks and in dips. Those at the Fermi level are averaged over about 0.1 eV, so beside a steep edge they take in its tail.", "The rest of the states lies in shells that aren't named, such as most elements' outer s, or in no orbital, as between the atoms. Most metals' empty p shells aren't projected on, so their neighbours' counts and shares take in part of that weight.", "These states are calculated without spin–orbit coupling, which would split Ta 5d and Te 5p."], "values": {"filled_shells": {"Ta 5d": {"electrons_per_atom": 4.1, "centre_eV": -2.49, "lower_mark_eV": null, "upper_mark_eV": -0.5}, "Nb 4d": {"electrons_per_atom": 4.3, "centre_eV": -2.47, "lower_mark_eV": null, "upper_mark_eV": -0.5}, "Te 5s": {"electrons_per_atom": 1.8, "centre_eV": -11.44, "lower_mark_eV": -12.5, "upper_mark_eV": -7.4}, "Te 5p": {"electrons_per_atom": 4.2, "centre_eV": -3.12, "lower_mark_eV": -5.2, "upper_mark_eV": -1.1}}, "states_at_the_fermi_level_per_eV_per_atom": 0.36, "mean_states_per_eV_per_atom_in_ranges_from_the_fermi_level": {"−1.5 to 0 eV": 0.59, "−0.3 to 0 eV": 0.37, "0 to 0.3 eV": 0.36, "0 to 1.5 eV": 0.44}, "shares_at_the_fermi_level_percent": {"Te 5p": 37, "Ta 5d": 31, "Nb 4d": 28, "Te 5s": 2, "the rest": 3}, "states_at_the_fermi_level_per_eV_per_atom_of_its_element": {"Ta 5d": 0.67, "Nb 4d": 0.61, "Te 5s": 0.01, "Te 5p": 0.2}}, "structure": {"cell": {"a": 7.328, "b": 7.638, "c": 9.877, "alpha": 110.62, "beta": 100.69, "gamma": 103.89}, "sites": [["Ta", "1a", 0, 0, 0], ["Ta", "1a", 0.1743, 0.9867, 0.7089], ["Ta", "1a", 0.6735, 0.9867, 0.7088], ["Nb", "1a", 0.3486, 0.9736, 0.4204], ["Nb", "1a", 0.4995, 0.9997, 0.9983], ["Nb", "1a", 0.8484, 0.9736, 0.4205], ["Te", "1a", 0.0229, 0.6892, 0.4034], ["Te", "1a", 0.1314, 0.1971, 0.3284], ["Te", "1a", 0.2164, 0.7772, 0.0901], ["Te", "1a", 0.3241, 0.2835, 0.016], ["Te", "1a", 0.3564, 0.7043, 0.7211], ["Te", "1a", 0.4917, 0.2694, 0.6976], ["Te", "1a", 0.5232, 0.689, 0.4033], ["Te", "1a", 0.6314, 0.1967, 0.3285], ["Te", "1a", 0.7172, 0.7774, 0.0902], ["Te", "1a", 0.8257, 0.2835, 0.0159], ["Te", "1a", 0.8571, 0.7054, 0.7233], ["Te", "1a", 0.9917, 0.2692, 0.6973]], "relaxed_in": "r²SCAN+rVV10", "starting_structure": "a calculated one from the Materials Project"}, "ground_state": {"method": "r²SCAN+rVV10", "program": "our DFT code", "energy_above_hull_meV_per_atom": 8, "magnetic_order": "none"}, "notes_on_the_results": {"notes": ["Part of Ta 5d lies far down, among the s bands, which pull its lower mark down to −7.0 eV, so that isn't given as a value.", "Part of Nb 4d lies far down, among the s bands, which pull its lower mark down to −6.9 eV, so that isn't given as a value.", "Within 1.5 eV of the Fermi level the density of states, per eV and atom and averaged over about 0.1 eV, is highest (0.94) at the lower end of that range. Within 1.5 eV of the Fermi level it is lowest (0.32) at +0.55 eV."]}, "run_times": {"this_property": ["Our DFT code, r²SCAN+rVV10 single point with density of states (18 atoms, 144 k-points, 800-point k-mesh for the density of states): 8.6 min on 16 vCPUs (AMD EPYC)."]}}